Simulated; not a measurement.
{"conductor": "Ta2Si (CuAl2 type)", "space_group": "I4/mcm (140)", "shape": "a free-standing (100) film with both faces ending in Si", "atoms_in_the_bare_cut's_repeat": "Ta8Si6", "nominal_thickness_nm_at_r²SCAN's_lattice": 0.72, "series": ["The (100) films of Ta2Si (CuAl2 type) with both faces ending in Si", "Conductors' bare films of about 0.7 nm in thickness"], "about": "The ballistic conductance counts the channels that are open along the current, with the atoms at rest. It's the most that this perfect periodic structure could pass, with ideal contacts, and isn't a resistivity: a real line conducts far less once it's longer than a mean free path, and roughness can scatter its surface's states most.", "method": "Plane-wave PAW DFT in VASP, in r²SCAN, PBEsol, RPBE and PBEsol+SOC, at 450 eV, with the datasets Si and Ta_pv, about 15 Å of vacuum and no dipole correction. The structure is r²SCAN's, and in PBEsol and RPBE it's scaled evenly to that method's own bulk volume, without being relaxed again. PBEsol+SOC adds spin–orbit coupling to PBEsol's converged potential, without further self-consistency. The self-consistent run, which gives the work function, has a Gaussian smearing of 0.06 eV, and k-points that span 60 Å or more. In its fixed potential we took the bands and their slopes at 72 k-points in r²SCAN. Our own script then continued each level linearly across its cell of that mesh, found the chemical potential at 300 K, and averaged the number of open channels over the electrons' energies. The bulk's values are calculated likewise, along the same direction. The nominal thickness is that of a layer that holds the conductor's atoms at the bulk's mean volume for an atom. The excess energy is at 0 K, over as much of the bulk crystal as its atoms make, with the rest as diamond Si. That is a lower bound, as the conductor may form a richer compound before it can stand beside that element. 1 fΩ m² is 10⁻¹⁵ Ω m², and one quantum is 77.5 µS.", "structure_found_by": "It's a flat cut through the crystal. It keeps r²SCAN's bulk lattice along its plane, in the shortest repeat. PBEsol relaxed all its atoms, both as cut and from a shaken start with no symmetry. The shaken one ended no lower, to within 6 meV, so r²SCAN then relaxed the other. Longer repeats and other packings weren't searched, so it needn't be the lowest form, and a real film might reconstruct or break up. r²SCAN's relaxation has 0.1 eV of smearing, and k-points that span 40 Å or more. With those it also tried a start with parallel moments and one with mixed signs. No moment of 0.1 μB stayed that lowers the cell by 3 meV, so the final runs start with no spin.", "tests": "Our sums gave free electrons' exact conductance within 1% in one, two and three dimensions, but they can miscount at a node or a small gap, usually upwards, unless the mesh there is very fine. Several metals' bulk conductances are within about 1% of those that a second code, our DFT code, gave by another method, and CoSi's and CuAl2's within 3%. A finer mesh moved most tested bulks' by at most about 1%. In seven films, of Cu, Ru, Mo, NiAl, MoP, CoSi and NbAs, a cutoff of 600 eV, 5 Å more vacuum, denser k-points or a finer mesh for the bands moved r²SCAN's conductance by at most 1.1%, its excess energy by 0.4% and its work function by 0.03 eV (0.7%). ", "lab_check": "The conductance hasn't been checked against measurements. The work functions missed our check, on 24 clean faces of ten elements, in films of 1.5 nm or more, against Derry, Kern and Worth's recommended values (as arXiv:1902.07811 quotes them). On average r²SCAN's were 0.28 eV (5.9%) off, PBEsol's 0.20 eV (4.2%) and RPBE's 0.41 eV (8.7%), mostly too low, where our mark was 5%. Their changes between faces were 38 to 43% off, against a mark of 35%, though about 89% had the right sign.", "results": {"r²SCAN": {"ballistic_conductance_along": {"[001]": {"in_quanta_of_2e2_over_h_per_nm_of_width": 7.83, "per_area_of_the_cross_section_per_fOhm_m2": 0.843, "the_bulk's_per_fOhm_m2": 0.518, "over_the_bulk's": 1.63, "quanta_with_the_chemical_potential_shifted_by_eV": {"-0.2": 7.26, "-0.1": 8.2, "+0.1": 6.04, "+0.2": 5.08}}, "[010]": {"in_quanta_of_2e2_over_h_per_nm_of_width": 4.45, "per_area_of_the_cross_section_per_fOhm_m2": 0.479, "the_bulk's_per_fOhm_m2": 0.412, "over_the_bulk's": 1.16, "quanta_with_the_chemical_potential_shifted_by_eV": {"-0.2": 3.63, "-0.1": 4.24, "+0.1": 4.0, "+0.2": 3.7}}}, "density_of_states_at_the_chemical_potential_per_eV_and_atom_of_the_conductor": 0.671, "the_bulk's_density_of_states": 0.48, "work_function_eV": 4.64, "excess_energy_eV_per_atom": 0.623, "excess_energy_per_nominal_surface_J_m2": 2.24}, "PBEsol": {"lengths_scaled_by": 0.9956, "ballistic_conductance_along": {"[001]": {"in_quanta_of_2e2_over_h_per_nm_of_width": 8.17, "per_area_of_the_cross_section_per_fOhm_m2": 0.884, "the_bulk's_per_fOhm_m2": 0.501, "over_the_bulk's": 1.76, "quanta_with_the_chemical_potential_shifted_by_eV": {"-0.2": 7.15, "-0.1": 8.29, "+0.1": 6.53, "+0.2": 5.19}}, "[010]": {"in_quanta_of_2e2_over_h_per_nm_of_width": 4.58, "per_area_of_the_cross_section_per_fOhm_m2": 0.495, "the_bulk's_per_fOhm_m2": 0.395, "over_the_bulk's": 1.25, "quanta_with_the_chemical_potential_shifted_by_eV": {"-0.2": 3.96, "-0.1": 4.42, "+0.1": 4.23, "+0.2": 3.56}}}, "density_of_states_at_the_chemical_potential_per_eV_and_atom_of_the_conductor": 0.686, "the_bulk's_density_of_states": 0.499, "work_function_eV": 4.64, "excess_energy_eV_per_atom": 0.627, "excess_energy_per_nominal_surface_J_m2": 2.27}, "RPBE": {"lengths_scaled_by": 1.009, "ballistic_conductance_along": {"[001]": {"in_quanta_of_2e2_over_h_per_nm_of_width": 8.03, "per_area_of_the_cross_section_per_fOhm_m2": 0.856, "the_bulk's_per_fOhm_m2": 0.497, "over_the_bulk's": 1.72, "quanta_with_the_chemical_potential_shifted_by_eV": {"-0.2": 6.87, "-0.1": 8.14, "+0.1": 6.17, "+0.2": 5.12}}, "[010]": {"in_quanta_of_2e2_over_h_per_nm_of_width": 4.28, "per_area_of_the_cross_section_per_fOhm_m2": 0.456, "the_bulk's_per_fOhm_m2": 0.401, "over_the_bulk's": 1.14, "quanta_with_the_chemical_potential_shifted_by_eV": {"-0.2": 3.48, "-0.1": 4.17, "+0.1": 3.93, "+0.2": 3.51}}}, "density_of_states_at_the_chemical_potential_per_eV_and_atom_of_the_conductor": 0.74, "the_bulk's_density_of_states": 0.529, "work_function_eV": 4.51, "excess_energy_eV_per_atom": 0.547, "excess_energy_per_nominal_surface_J_m2": 1.93}, "PBEsol+SOC": {"lengths_scaled_by": 0.9956, "ballistic_conductance_along": {"[001]": {"in_quanta_of_2e2_over_h_per_nm_of_width": 5.98, "per_area_of_the_cross_section_per_fOhm_m2": 0.647, "the_bulk's_per_fOhm_m2": 0.324, "over_the_bulk's": 2.0, "quanta_with_the_chemical_potential_shifted_by_eV": {"-0.2": 5.73, "-0.1": 7.12, "+0.1": 5.34, "+0.2": 4.4}}, "[010]": {"in_quanta_of_2e2_over_h_per_nm_of_width": 3.6, "per_area_of_the_cross_section_per_fOhm_m2": 0.39, "the_bulk's_per_fOhm_m2": 0.257, "over_the_bulk's": 1.51, "quanta_with_the_chemical_potential_shifted_by_eV": {"-0.2": 3.38, "-0.1": 3.95, "+0.1": 3.44, "+0.2": 2.86}}}, "density_of_states_at_the_chemical_potential_per_eV_and_atom_of_the_conductor": 0.573, "the_bulk's_density_of_states": 0.335}}, "agreement_on_the_conductance_per_area": {"[001]": {"range_across_methods_as_percent_of_their_mean": 29, "it_is": "above the bulk's in every method"}, "[010]": {"range_across_methods_as_percent_of_their_mean": 23, "it_is": "above the bulk's in every method"}}, "inside_the_film": {"about": "In r²SCAN. The shares of the conductance along [001] weigh each state by its projections on the atoms' spheres, which favour d orbitals.", "layers": 7, "spacings_of_the_top_layers_in_the_bulk_and_here_A": [[1.01, 1.037], [1.066, 1.052], [1.01, 0.975]], "percent_of_the_conductance_by_layer_from_the_top": [["Si2", 6.1], ["Ta2", 24.9], ["Ta2", 18.0], ["Si2", 2.1], ["Ta2", 18.0], ["Ta2", 24.9], ["Si2", 6.1]]}, "structure_in_r²SCAN": {"repeat_A": [[5.0566, 0.0, 0.0], [0.0, 6.17, 0.0]], "currents'_directions": {"[001]": [1.0, 0.0, 0.0], "[010]": [0.0, -1.0, 0.0]}, "atoms_A": [["Si", 6.321, 0.0, 7.536], ["Si", 3.792, 0.0, 7.536], ["Ta", 5.057, 2.055, 8.573], ["Ta", 7.585, 4.115, 8.573], ["Ta", 7.585, 1.03, 9.625], ["Ta", 5.057, 5.14, 9.625], ["Si", 3.792, 3.085, 10.6], ["Si", 6.321, 3.085, 10.6], ["Ta", 7.585, 5.14, 11.575], ["Ta", 5.057, 1.03, 11.575], ["Ta", 5.057, 4.115, 12.627], ["Ta", 7.585, 2.055, 12.627], ["Si", 6.321, 0.0, 13.664], ["Si", 3.792, 0.0, 13.664]]}, "run_times": ["r²SCAN relaxation of a bulk crystal, in VASP, 4 runs (2 to 6 atoms): 14 to 229 s each on 16 vCPUs (AMD EPYC, Intel Xeon).", "r²SCAN bands of a bulk crystal, in VASP (6 atoms): 368 s on 32 vCPUs (Intel Xeon).", "PBEsol relaxation of a bulk crystal, in VASP, 4 runs (2 to 6 atoms): 5 to 175 s each on 16 vCPUs (Intel Xeon).", "PBEsol bands of a bulk crystal, in VASP (6 atoms): 208 s on 32 vCPUs (Intel Xeon).", "RPBE relaxation of a bulk crystal, in VASP, 4 runs (2 to 6 atoms): 10 to 297 s each on 16 vCPUs (AMD EPYC, Intel Xeon).", "RPBE bands of a bulk crystal, in VASP (6 atoms): 155 s on 32 vCPUs (AMD EPYC).", "PBEsol bands with spin–orbit coupling of a bulk crystal, in VASP (6 atoms): 788 s on 32 vCPUs (Intel Xeon).", "PBEsol relaxation of a film, in VASP, 2 runs (14 atoms): 510 to 580 s each on 16 vCPUs (AMD EPYC).", "r²SCAN relaxation of a film, in VASP (14 atoms): 750 s on 16 vCPUs (AMD EPYC).", "r²SCAN single point of a film, in VASP, 2 runs (14 atoms): 845 to 1,042 s each on 16 vCPUs (Intel Xeon).", "r²SCAN bands of a film, in VASP (14 atoms): 1,369 s on 16 vCPUs (Intel Xeon).", "r²SCAN single point of a bulk crystal, in VASP, 2 runs (2 to 6 atoms): 27 to 521 s each on 16 vCPUs (AMD EPYC).", "PBEsol bands of a film, in VASP (14 atoms): 529 s on 16 vCPUs (Intel Xeon).", "PBEsol single point of a bulk crystal, in VASP, 2 runs (2 to 6 atoms): 9 to 141 s each on 16 vCPUs (Intel Xeon).", "RPBE bands of a film, in VASP (14 atoms): 818 s on 16 vCPUs (AMD EPYC).", "RPBE single point of a bulk crystal, in VASP, 2 runs (2 to 6 atoms): 9 to 164 s each on 16 vCPUs (AMD EPYC).", "PBEsol bands with spin–orbit coupling of a film, in VASP (14 atoms): 5,274 s on 16 vCPUs (Intel Xeon)."]}